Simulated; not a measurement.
{"formula": "C8H8Br2CdN2S2", "space_group": "P-1", "property": "effective masses", "method": {"name": "r²SCAN+rVV10 without spin–orbit coupling or phonons, as the bare bands' conductivity masses, averaged over each edge's carriers at 300 K", "program": "The DFT code and BoltzTraP2 26.3.1"}, "notes": ["A carrier's mass is the harmonic mean over directions.", "The distance to the next band is the least at one k-point, among the states within 0.1 eV of the edge.", "Coordinates of k are in the reciprocal axes of the conventional cell.", "The remaining notes are on the crystal's structure and ground state.", "The gap in r²SCAN+rVV10 is typically 20 to 30% too narrow, by our tests."], "caution": "Some of these results are doubtful; see the notes after them.", "structure": {"cell": {"a": 7.046, "b": 9.558, "c": 10.312, "alpha": 112.46, "beta": 105.51, "gamma": 93.35}, "sites": [["N", "2i", 0.2266, 0.3123, 0.2114], ["N", "2i", 0.2548, 0.1426, 0.9282], ["H", "2i", 0.0586, 0.5549, 0.3865], ["H", "2i", 0.2494, -0.0142, 0.5747], ["H", "2i", 0.2409, 0.5634, 0.5484], ["H", "2i", 0.2421, 0.8329, 1.0066], ["H", "2i", 0.2772, -0.0079, 0.2687], ["H", "2i", 0.1403, 0.149, 0.6523], ["H", "2i", 0.3132, 0.6172, 0.4187], ["H", "2i", 0.4021, 0.1664, 0.7047], ["Cd", "2i", 0.25, 0.409, 0.0267], ["C", "2i", 0.2102, 0.5375, 0.4315], ["C", "2i", 0.2304, 0.3766, 0.3499], ["C", "2i", 0.2447, 0.1598, 0.1687], ["C", "2i", 0.2627, 0.1069, 0.2767], ["C", "2i", 0.2487, 0.0704, 0.02], ["C", "2i", 0.2486, 0.9155, 0.9589], ["C", "2i", 0.2579, 0.0456, 0.7981], ["C", "2i", 0.2627, 0.0878, 0.6747], ["S", "2i", 0.2583, 0.2517, 0.4351], ["S", "2i", 0.256, 0.8605, 0.7834], ["Br", "2i", 0.1496, 0.6866, 0.1643], ["Br", "2i", 0.3445, 0.5103, 0.825]], "relaxed_in": "r²SCAN+rVV10", "starting_structure": "a measured one from the Crystallography Open Database"}, "values": {"electron_mass_mₑ": 3.9, "electron_masses_by_direction_mₑ": {"at 5° from c": 2.0, "at 9° from the normal to the bc plane": 5.2, "at 18° from the normal to the ac plane": 12}, "electron_density_of_states_mass_mₑ": 4.3, "effective_density_of_conduction_states_at_300_K_per_cm3": 2.2e+20, "conduction_bottom_at": "zone-boundary point k = (0.5, 0, 0)", "distance_to_the_next_conduction_band_eV": 0.09, "hole_mass_mₑ": 6.3, "hole_masses_by_direction_mₑ": {"at 21° from a": 4.2, "at 16° from [111]": 5.3, "at 13° from b": 21}, "hole_density_of_states_mass_mₑ": 6.9, "effective_density_of_valence_states_at_300_K_per_cm3": 4.6e+20, "valence_top_at": "near k = (0.39, 0.16, −0.46)", "distance_to_the_next_valence_band_eV": 0.16}, "ground_state": {"method": "r²SCAN+rVV10", "program": "dft", "energy_above_hull_meV_per_atom": 222, "magnetic_order": "none"}, "notes_on_the_results": {"notes": ["HSE06 puts the valence top at zone-boundary point k = (0.5, 0, −0.5), so the holes' masses may differ from these."], "on_the_method": {"known_error": "We have no test on bands as narrow as its electrons' and holes', whose masses depend strongly on the functional, and whose real carriers often hop as small polarons."}}, "run_times": {"this_property": ["r²SCAN+rVV10 single point with band energies, 6 runs (46 atoms, 16 k-points): from 8 s (bands at 1 k-point) to 77 s (bands at 320 k-points) on 16 vCPUs (AMD EPYC), summing to 3.8 min.", "BoltzTraP2, band interpolation and Boltzmann transport (46 atoms, 5 bands, 412 irreducible k-points): 5 s on 4 vCPUs (AMD EPYC).", "Together these used 62 vCPU-minutes."]}}